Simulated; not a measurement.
{"formula": "LiCaP3O9", "space_group": "P-1", "property": "effective masses", "method": {"name": "r²SCAN without spin–orbit coupling or phonons, as the bare bands' conductivity masses, averaged over each edge's carriers at 300 K", "program": "The DFT code and BoltzTraP2 26.3.1", "known_error": "We have no test on bands as narrow as its holes', whose masses depend strongly on the functional, and whose real carriers often hop as small polarons, while in our tests the electrons' masses of 12 semiconductors were 8% off HSE06's."}, "notes": ["A carrier's mass is the harmonic mean over directions.", "The distance to the next band is the least at one k-point, among the states within 0.1 eV of the edge.", "Coordinates of k are in the reciprocal axes of the conventional cell.", "The remaining notes are on the crystal's structure and ground state.", "The gap in r²SCAN is typically 20 to 30% too narrow, by our tests."], "caution": "Some of these results are doubtful; see the notes after them.", "structure": {"cell": {"a": 6.671, "b": 6.943, "c": 7.354, "alpha": 83.59, "beta": 81.11, "gamma": 81.9}, "sites": [["Li", "2i", 0.0332, 0.1662, 0.1743], ["Ca", "2i", 0.4831, 0.776, 0.8577], ["P", "2i", 0.0998, 0.6139, 0.212], ["P", "2i", 0.2821, 0.8443, 0.4482], ["P", "2i", 0.3495, 0.2924, 0.7705], ["O", "2i", 0.1382, 0.7602, 0.0498], ["O", "2i", 0.1376, 0.3628, 0.7031], ["O", "2i", 0.1652, 0.4028, 0.1917], ["O", "2i", 0.1829, 0.6691, 0.39], ["O", "2i", 0.2248, 0.8535, 0.6513], ["O", "2i", 0.2527, 0.022, 0.3174], ["O", "2i", 0.344, 0.1149, 0.9065], ["O", "2i", 0.4382, 0.4532, 0.8353], ["O", "2i", 0.4769, 0.2378, 0.5752]], "relaxed_in": "r²SCAN", "starting_structure": "a measured one from the Crystallography Open Database"}, "values": {"electron_mass_mₑ": 0.55, "electron_masses_by_direction_mₑ": {"at 5° from a": 0.51, "at 26° from [011]": 0.54, "at 21° from the normal to the ac plane": 0.63}, "electron_density_of_states_mass_mₑ": 0.55, "effective_density_of_conduction_states_at_300_K_per_cm3": 1e+19, "conduction_bottom_at": "Γ", "distance_to_the_next_conduction_band_eV": 1.47, "hole_mass_mₑ": 9.2, "hole_masses_by_direction_mₑ": {"at 17° from b": 5.5, "at 23° from the normal to the bc plane": 9.1, "at 16° from the normal to the ab plane": 30}, "hole_density_of_states_mass_mₑ": 10, "effective_density_of_valence_states_at_300_K_per_cm3": 7.9e+20, "valence_top_at": "near k = (0.07, −0.12, 0.32)", "distance_to_the_next_valence_band_eV": 0.01}, "ground_state": {"method": "r²SCAN", "program": "dft", "energy_above_hull_meV_per_atom": 0, "magnetic_order": "none"}, "notes_on_the_results": {"notes": ["A check of the slopes at some points suggests that the interpolation makes the holes about 8% too heavy."]}, "run_times": {"this_property": ["r²SCAN single point with band energies, 6 runs (28 atoms, 36 k-points): from 5 s (bands at 1 k-point) to 27 s (bands at 320 k-points) on 16 vCPUs (AMD EPYC), summing to 2.0 min.", "BoltzTraP2, band interpolation and Boltzmann transport (28 atoms, 8 bands, 615 irreducible k-points): 8 s on 4 vCPUs (Intel Xeon).", "Together these used 33 vCPU-minutes."]}}